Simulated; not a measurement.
{"formula": "Be2(BO3)(OH)", "space_group": "Pbca", "property": "the electronic and static permittivities, Born charges and optical vibrations at Γ", "method": {"name": "the dielectric response, starting from the crystal as relaxed in PBEsol", "program": "our DFT code", "run_in": "PBEsol", "as_run": ["Our DFT code calculated the response to a field and the vibrations at Γ by perturbation theory in PBEsol, for the relaxed crystal."], "by_quantity": ["birefringence: PBEsol, of the electrons alone, at long wavelengths; in size", "refractive index: PBEsol, of the electrons alone, at long wavelengths"], "in_general": "Perturbation theory gives the electronic permittivity and, except in most magnets, the Born charges. Where it can't take the ground state's functional, another stands in. Harmonic vibrations give the ions' part. Against measurements, r²SCAN's electronic permittivity was typically 5% off (HSE06's 2%), at worst 31% high or 66% low, and the top frequency 3%. Across 120 crystals, r²SCAN's static permittivity was typically 4% off below 20, and 21% above. Our DFT code gives the electrons' response and force constants. A repeat uses VASP. Our own scripts take slopes where runs give only forces or Berry phases, impose symmetry and sum rules, find the modes, and apply Gonze and Lee's formulas."}, "notes": ["Our DFT code calculated the response to a field and the vibrations at Γ by perturbation theory in PBEsol, for the relaxed crystal."], "values": {"electronic_permittivity": 2.69, "static_permittivity": 4.9, "refractive_index": 1.639, "birefringence": 0.084, "lowest_optical_vibration_at_Γ_in_cm⁻¹": 90, "highest_vibration_at_Γ_without_the_longitudinal_shift_in_cm⁻¹": 3367, "highest_vibration_at_Γ_with_the_longitudinal_shift_in_cm⁻¹": 3368}, "structure": {"cell": {"a": 4.427, "b": 9.804, "c": 12.078}, "sites": [["Be", "8c", 0.2219, 0.236, 0.0689], ["Be", "8c", 0.2391, 0.0003, 0.189], ["H", "8c", 0.0343, 0.1849, 0.7262], ["B", "8c", 0.2257, 0.1055, 0.3935], ["O", "8c", 0.0843, 0.5991, 0.1022], ["O", "8c", 0.1184, 0.6879, 0.4657], ["O", "8c", 0.1191, 0.5356, 0.3128], ["O", "8c", 0.2077, 0.1633, 0.6771]], "relaxed_in": "PBEsol", "starting_structure": "a calculated one from the Materials Project"}, "notes_on_the_results": {"notes": ["Electronic permittivity ε∞, with the ions held: 2.83 along a, 2.55 along b and 2.67 along c, with a mean of 2.69. Well below the gap and above the vibrations, the mean gives a refractive index of 1.639, and the birefringence is 0.084.", "Born charges in e, as means over directions, with their range over an element's sites: Be +1.83 to +1.85, H +0.57, B +2.05, O −1.61 to −1.47.", "Static permittivity, with the ions free and the cell held: 5.18 along a, 4.52 along b and 4.87 along c, with a mean of 4.86. Of the 2.17 that the ions add to the mean, 0.42 comes from the vibration at 763 cm⁻¹ (kinetic energy 71% Be, 18% O and 10% H), 0.32 from that at 730 cm⁻¹ (59% Be and 37% O) and 0.23 from that at 741 cm⁻¹ (52% Be and 38% O). The polar vibrations' mean frequency, weighted by what each adds and taken over inverse squares, is 686 cm⁻¹. That leaves out those under 277 cm⁻¹, which together add only 0.08.", "Optical vibrations at Γ, without the longitudinal shift, run from 90 to 3367 cm⁻¹, and number 189. The lowest one's kinetic energy is 72% O, 15% Be and 12% B, and the highest one's 94% H. With the field that a long polar wave brings, the highest frequency in any direction is 3368 cm⁻¹."]}, "run_times": {"this_calculation": ["Our DFT code, PBEsol DFPT Γ-point phonons, permittivity and Born charges with their ground state (64 atoms, 20 k-points, further k-points of its own for the field's response): 81 s on 16 vCPUs (AMD EPYC)."]}}